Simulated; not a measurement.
{"formula": "C11H14ClN3O3S", "space_group": "P-1", "property": "refractive index and optical absorption", "method": {"name": "r²SCAN+rVV10 by independent particles, moved to HSE06's gap, without excitons, local fields, phonons or spin–orbit coupling", "program": "dft", "known_error": "In our tests on three crystals of molecules or rare-gas atoms the refractive index was 6 to 9% too high, partly because their relaxed cells are denser than the measured ones."}, "notes": ["Local fields, which are strong in a molecule or a molecular ion, would lower the index most along its bonds, and can halve the birefringence, though they hardly changed a carbonate's.", "The onsets rest on HSE06's gap, which is too narrow in such crystals, and leave out excitons, which lower a real edge and so take back much of that error, or reverse it. In our two tests, that gap lay 0.3 and 0.4 eV above the measured edge of absorption.", "Coordinates of k are in the reciprocal axes of the conventional cell."], "caution": "The crystal's structure or ground state is in some doubt; see the notes after the results.", "structure": {"cell": {"a": 7.601, "b": 8.588, "c": 10.931, "alpha": 67.55, "beta": 77.97, "gamma": 74.47}, "sites": [["C", "2i", 0.0467, 0.1178, 0.2879], ["C", "2i", 0.0758, 0.1598, 0.0605], ["C", "2i", 0.1233, 0.2588, 0.2614], ["C", "2i", 0.1427, 0.2968, 0.3791], ["C", "2i", 0.1563, 0.2985, 0.0285], ["C", "2i", 0.1804, 0.3495, 0.1289], ["C", "2i", 0.2609, 0.6271, 0.4316], ["C", "2i", 0.3125, 0.6686, 0.5319], ["C", "2i", 0.3563, 0.8212, 0.5167], ["C", "2i", 0.3902, 0.6713, 0.7396], ["C", "2i", 0.3978, 0.8237, 0.6358], ["H", "2i", -0.0002, 0.0399, 0.3875], ["H", "2i", 0.0428, 0.0319, 0.7868], ["H", "2i", 0.0497, 0.1173, 0.9863], ["H", "2i", 0.1528, 0.2313, 0.6483], ["H", "2i", 0.1953, 0.5407, 0.2616], ["H", "2i", 0.1991, 0.3653, 0.925], ["H", "2i", 0.2441, 0.4591, 0.1026], ["H", "2i", 0.27, 0.1462, 0.7682], ["H", "2i", 0.2624, 0.7227, 0.3308], ["H", "2i", 0.3563, 0.9261, 0.4222], ["H", "2i", 0.4141, 0.6385, 0.8415], ["H", "2i", 0.4295, 0.9331, 0.6462], ["H", "2i", 0.4551, 0.9491, 0.8985], ["H", "2i", 0.4655, 0.8857, 0.1426], ["O", "2i", 0.1265, 0.1893, 0.4921], ["O", "2i", 0.1423, 0.1856, 0.7457], ["O", "2i", 0.4845, 0.0485, 0.8218], ["N", "2i", 0.0243, 0.0735, 0.1885], ["N", "2i", 0.1797, 0.4517, 0.3554], ["N", "2i", 0.2179, 0.481, 0.4597], ["S", "2i", 0.3306, 0.5254, 0.6928], ["Cl", "2i", 0.3389, 0.7458, 0.064]], "relaxed_in": "r²SCAN+rVV10", "starting_structure": "a measured one from the Crystallography Open Database"}, "values": {"refractive_index_at_long_wavelengths": 1.88, "electronic_permittivity": 3.61, "refractive_index_at_589_nm": 2.01, "refractive_index_at_589_nm_by_polarisation": {"at 34° from a": 1.6, "at 46° from c": 1.94, "at 30° from b": 2.47}, "birefringence_at_long_wavelengths": 0.622, "birefringence_at_589_nm": 0.869, "abbe_number": 5.5, "onset_of_direct_absorption_at_1_per_μm_eV": 2.75, "onset_above_band_gap_eV": 0.05, "onset_of_direct_absorption_at_10_per_μm_eV": 2.77, "direct_absorption_at_589_nm_per_μm": 0, "efficiency_of_an_ideal_solar_cell_0.5_μm_thick_by_direct_absorption_percent": 7.4}, "ground_state": {"method": "r²SCAN+rVV10", "program": "dft", "energy_above_hull_meV_per_atom": 223, "magnetic_order": "none"}, "notes_on_the_results": {"notes": ["Every transition is moved up by 0.71 eV, which makes the least direct gap 2.75 eV, as in HSE06. The band gap in HSE06 is 2.70 eV, and without phonons nothing is absorbed between the two.", "The transition across r²SCAN+rVV10's least direct gap, at a point near k = (0.33, 0.53, −0.13), is weak: its Kane energy 2|p|²/m is 0.19 eV, as a mean over polarisations. The first transition at that point whose mean Kane energy is 1 eV or more lies 3.00 eV higher. But absorption is strong just above that gap, so the transition across the least direct gap doesn't describe the edge.", "Some polarisation reaches 1 per μm at 2.75 eV, and at 3.81 eV all of them do, a spread of 1.06 eV. The first polarisation lies at 36° from b and the last at 35° from a, 86° apart. In between, the strongest absorption falls back to 1.4 per μm, at 3.10 eV.", "Up to 10 eV, the mean ε₂, smoothed by 0.1 eV, has 10 peaks, of which the lowest in energy and the most prominent are 2.1 at 2.8 eV, 2.8 at 3.3 eV, 2.9 at 3.8 eV and 2.7 at 5.3 eV.", "The mean indices, the absorption, its onsets and the efficiency are from n and k averaged over the three principal polarisations, whose permittivities are the eigenvalues of the complex tensor. The electronic permittivity is the mean of those eigenvalues in the static limit, and so needn't be the mean index squared.", "Sunlight (AM1.5G) offers 4.0 mA/cm² above the band gap of 2.70 eV, of which a film 500 nm thick on a mirror, with no reflection at its front, absorbs 3.4 by direct transitions. With only the radiative loss of a perfect absorber with that gap, a film's efficiency would be 7.4%.", "The remaining notes are on the crystal's structure and ground state.", "Its volume ends 7% smaller than in the measured structure from which it began. The calculation leaves out thermal and zero-point expansion.", "In our tests on crystals of molecules, so narrow a gap in r²SCAN+rVV10 was typically 25 to 40% narrower than HSE06's, which may itself be too narrow."]}, "run_times": {"this_property": ["HSE06 single point with band energies (66 atoms, 18 k-points, bands at 8 k-points): 64 s on 32 vCPUs (Intel Xeon).", "r²SCAN+rVV10 single point with independent-particle optics (66 atoms, 36 k-points, 260 bands, k·p interpolation between the k-points): 44 s on 16 vCPUs (AMD EPYC).", "r²SCAN+rVV10 single point with independent-particle optics (66 atoms, 36 k-points, 1 k-point for the optics, 85 empty bands): 31 s on 16 vCPUs (AMD EPYC).", "Together these used 54 vCPU-minutes."]}}